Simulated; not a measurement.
{"formula": "Sr6CaMg5", "space_group": "Cmmm", "property": "plasma frequency and Fermi velocity", "method": {"name": "r²SCAN", "program": "The DFT code and BoltzTraP2 26.3.1", "known_error": "In our tests on 28 metals, its plasma frequencies missed the measured ones by 13% in the median and were mostly too high, most of all in the magnets Fe and FeSn, at 1.7 and 2.6 times the measured."}, "notes": ["BoltzTraP2 interpolated the bands from 3860 irreducible k-points. The sums over the Fermi surface are at 300 K, without spin–orbit coupling. The plasma frequency is Drude's, unscreened. All electrons are taken to have one mean free path λ, which isn't calculated. Correlations that make electrons heavier are left out."], "values": {"plasma_frequency_eV": 2.81, "rms_fermi_velocity_1e5_m_per_s": 3.42, "resistivity_times_mean_free_path_1e-16_ohm_m2": 23.7, "lowest_plasma_frequency_eV": 2.61, "highest_plasma_frequency_eV": 3.11, "resistivity_times_mean_free_path_along_best_axis_1e-16_ohm_m2": 19.5, "resistivity_times_mean_free_path_along_worst_axis_1e-16_ohm_m2": 29.3}, "structure": {"cell": {"a": 6.004, "b": 18, "c": 8.631}, "sites": [["Sr", "4k", 0, 0, 0.2675], ["Sr", "8n", 0, 0.3271, 0.2566], ["Ca", "2b", 0.5, 0, 0], ["Mg", "2c", 0.5, 0, 0.5], ["Mg", "4i", 0, 0.1568, 0], ["Mg", "4j", 0, 0.1657, 0.5]], "relaxed_in": "r²SCAN", "starting_structure": "a calculated one from the Alexandria database"}, "ground_state": {"method": "r²SCAN", "program": "dft", "energy_above_hull_meV_per_atom": 57, "magnetic_order": "none"}, "notes_on_the_results": {"notes": ["The plasma frequency is 3.11 eV along c, 2.69 along a and 2.61 along b, with a root mean square of 2.81. On their own k-mesh, these sums have 1.01 states per eV and atom at the Fermi level.", "The resistivity times λ is 19.5 × 10⁻¹⁶ Ω m² along c, 24.2 along a and 29.3 along b, with a harmonic mean of 23.7."]}, "run_times": {"this_property": ["r²SCAN single point with band energies, 12 runs (12 atoms, 120 k-points): from 12 s (bands at 37 k-points) to 83 s (bands at 1,930 k-points) on 16 vCPUs (AMD EPYC), summing to 6.8 min.", "BoltzTraP2, band interpolation and Boltzmann transport, 5 runs (12 atoms): from 3 s (10 bands, 37 irreducible k-points) to 13 s (11 bands, 1,368 irreducible k-points) on 4 vCPUs (AMD EPYC), summing to 27 s.", "BoltzTraP2, band interpolation and Boltzmann transport (12 atoms, 11 bands, 3,860 irreducible k-points): 67 s on 32 vCPUs (AMD EPYC).", "Together these used 2.4 vCPU-hours."]}}